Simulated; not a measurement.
{"formula": "TaNb2Mo", "space_group": "I4/mmm", "property": "optical response and colour of a metal", "method": {"name": "r²SCAN", "program": "dft", "known_error": "In our tests on 21 metals, its reflectance near 633 nm missed the measured one by 4 percentage points in the median, but by 19 to 28 in copper, TiN and AuAl₂, and in an earlier test by 38 in VN."}, "notes": ["The spectrum is that of independent particles, without local fields or spin–orbit coupling. The free electrons' damping isn't calculated, but taken as 0.1 eV. The transitions between bands are smeared by 0.1 eV, and their lifetimes, which would smooth peaks and dips, are left out.", "A reflectance is a flat surface's at normal incidence, and the colour is that of its mirror reflection in daylight. They and ε are means over polarisations. The film is free-standing and has that mean ε, and the sunlight is AM1.5G. The sphere is far smaller than the wavelength, and a value for a range is a mean over photon energy.", "The lowest plasmon is taken as the first energy at which ε₁ rises through zero with an ε₂ under 2, or under 5 if that zero is sharp. The strongest peak of energy loss can lie far higher. Over 8 eV ε₁ often grazes zero, so the plasmon can be many eV wide, and another zero could have counted. Its energy hasn't been tested against measurement."], "structure": {"cell": {"a": 4.588, "c": 13.17}, "sites": [["Ta", "4e", 0, 0, 0.1293], ["Nb", "4c", 0, 0.5, 0], ["Nb", "4e", 0, 0, 0.3698], ["Mo", "4d", 0, 0.5, 0.25]], "relaxed_in": "r²SCAN", "starting_structure": "a calculated one from the Alexandria database"}, "values": {"unscreened_plasma_energy_of_free_electrons_eV": 7.52, "least_unscreened_plasma_energy_over_polarisations_eV": 7.03, "polarisation_of_plasmon_and_onset": "none, as they are those of the mean ε", "lowest_plasmon_eV": 11.04, "interband_onset_eV": null, "reflectance_percent": {"450 nm": 56, "550 nm": 54, "633 nm": 57, "650 nm": 58}, "permittivity_at_633_nm": {"ε1": -3.0, "ε2": 20}, "interband_ε2": {"0.5 eV": 36, "0.75 eV": 31, "1 eV": 22, "1.25 eV": 18, "1.5 eV": 20, "2 eV": 20, "3 eV": 20, "5 eV": 20}, "plasmonic_quality_−ε1/ε2_at_633_nm": 0.15, "colour_CIELAB": {"L*": 79, "a*": 2, "b*": -1, "C*": 3}, "sunlight_absorbed_by_an_opaque_piece_percent": 33, "daylight_through_a_10_nm_film_percent": 21, "width_of_hyperbolic_range_eV": 0.0, "absorption_of_a_small_sphere_in_water_um2_per_um3": {"400 to 700 nm": 12, "700 to 1350 nm": 4.5}, "mean_interband_ε2_from_800_to_2500_nm": 24}, "ground_state": {"method": "r²SCAN", "program": "dft", "energy_above_hull_meV_per_atom": 21, "magnetic_order": "none"}, "notes_on_the_results": {"notes": ["The free electrons' plasma energy is 7.52 eV (7.8 across c and 7.0 along c). The mean ε₁ first rises through zero at 2.20 eV, but with an ε₂ of 20 that is too damped to count as a plasmon. The lowest zero that is sharp, or has little loss, is the plasmon at 11.04 eV.", "Up to 8 eV, the mean ε₂ of the transitions between bands has a local peak of 20 at 5.0 eV. It is already over 1 at 0.3 eV, the lowest energy that is looked at, so no onset is given. A clear window, in which it stays under 1 just above the plasmon, is looked for only where the plasmon lies under 5 eV.", "At 633 nm, by axis, ε is −4.7 + 20i across c and 0.26 + 22i along c. Depending on the polarisation, it reflects 58% across c and 55% along c, a contrast of 3 points.", "The absorption of a small sphere of it in water has no strong, clear peak between 0.5 and 5 eV, but rises to 27 μm² per μm³ by 5 eV. The sphere's plasmon needs ε₁ near −3.5 and a small ε₂.", "From 4.12 eV to 4.46 eV, ε₁ is negative for one polarisation and positive for another, and that is the widest of several such stretches. But to count as hyperbolic it has to be larger in size than ε₂ in both, and no such range is 0.05 eV wide. Within that stretch it comes nearest at 4.32 eV, where ε is −1.4 + 18i across c and 1.4 + 19i along c."]}, "run_times": {"this_property": ["r²SCAN single point with independent-particle optics (8 atoms, 512 k-points, 138 bands, k·p interpolation between the k-points): 2.7 min on 4 vCPUs (Intel Xeon)."]}}